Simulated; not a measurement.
{"formula": "ScRh4PdGa2", "space_group": "P4/mmm", "property": "relaxed structure and formation energy", "method": {"name": "r²SCAN", "program": "dft", "known_error": "On alloys and other crystals with few anions or none in our tests, it missed measured formation enthalpies by 0.05 eV per atom and volumes by 1.5% on average. Its competing phases and elements may have used any of our builds. Put on one zero, their energies agreed within 0.13 meV per atom in nine of ten, but about one magnetic run in fifty ended in another state."}, "notes": ["A learned potential took the relaxation's first steps, and DFT finished it. No distortion of lower symmetry was looked for, except any that an order of spins or orbitals brings, so the crystal may be unstable against one.", "The hull is built from a list of measured and predicted phases of these elements, in the same method. Most of those were relaxed by a learned potential and then loosely by DFT, which in a few left the potential's cell as it was.", "In our tests the cohesive energies of 22 transition metals missed by 0.4 eV per atom on average, and a compound carries its elements' errors in proportion.", "The states at the Fermi level are averaged over about 0.1 eV.", "A label such as Ga1 counts that element's sites, in the structure's order.", "The formation energy is relative to hcp Sc (ferromagnetic in r²SCAN, unlike the real metal; the moments lower that metal by about 40 meV per Sc atom), fcc Rh, fcc Pd (ferromagnetic in r²SCAN, unlike the real metal; the moments lower that metal by about 10 meV per Pd atom) and α-Ga.", "Our list of phases has no other structure of this formula, so none was compared."], "caution": "Some of these results are doubtful; see the notes after them.", "values": {"formation_energy_eV_per_atom": -0.667, "energy_above_hull_meV_per_atom": 80, "cohesive_energy_eV_per_atom": 5.11, "band_gap_eV": 0.0, "states_at_fermi_level_per_eV_per_atom": 0.75, "unenhanced_sommerfeld_coefficient_mJ_per_K2_per_mol_of_atoms": 1.76, "density_g_per_cm3": 10.09, "volume_Å3_per_atom": 14.45, "magnetic_order": "ferromagnetic", "kind_of_order_is_decided_in_this_method": true, "net_moment_μB_per_formula_unit": 1.21, "dimensions_of_bonding": 3, "is_polar": false, "nearest_neighbours_Å": {"Rh–Ga": 2.64, "Rh–Pd": 2.64, "Sc–Rh": 2.67}, "neighbours": {"Sc": "8 Rh at 2.67 Å and 6 Ga (2 at 3.05 and 4 at 3.08 Å)", "Rh": "2 Pd at 2.64 Å, 4 Ga (2 at 2.64 and 2 at 2.67 Å), 2 Sc at 2.67 Å and 6 Rh (1 at 3.00, 4 at 3.08 and 1 at 3.10 Å)", "Pd": "8 Rh at 2.64 Å and 6 Ga (2 at 3.05 and 4 at 3.08 Å)", "Ga1": "8 Rh at 2.64 Å, 2 Sc at 3.05 Å and 4 Pd at 3.08 Å", "Ga2": "8 Rh at 2.67 Å, 2 Pd at 3.05 Å and 4 Sc at 3.08 Å"}, "lowest_mixture_of_other_formulas": [{"formula": "ScRh4Ga3", "space_group": "R-3m", "share_of_atoms": 0.588, "formation_energy_eV_per_atom": -0.897, "structure_is_by_analogy": true}, {"formula": "ScRh7", "space_group": "Fm-3m", "share_of_atoms": 0.235, "formation_energy_eV_per_atom": -0.364, "structure_is_from": "Alexandria"}, {"formula": "Pd2Ga", "space_group": "Pnma", "share_of_atoms": 0.088, "formation_energy_eV_per_atom": -0.645, "structure_is_from": "the Materials Project"}, {"formula": "ScPd3", "space_group": "Pm-3m", "share_of_atoms": 0.088, "formation_energy_eV_per_atom": -0.867, "structure_is_from": "the Materials Project"}], "energy_above_that_mixture_meV_per_atom": 80}, "structure": {"cell": {"a": 4.352, "c": 6.103}, "sites": [["Sc", "1a", 0, 0, 0], ["Rh", "4i", 0, 0.5, 0.2542], ["Pd", "1d", 0.5, 0.5, 0.5], ["Ga", "1b", 0, 0, 0.5], ["Ga", "1c", 0.5, 0.5, 0]], "relaxed_in": "r²SCAN", "before_relaxation": {"source": "a calculated one from the Open Quantum Materials Database", "space_group": "P4/mmm", "cell": {"a": 4.411, "c": 6.106}, "sites": [["Sc", "1a", 0, 0, 0], ["Rh", "4i", 0, 0.5, 0.2551], ["Pd", "1d", 0.5, 0.5, 0.5], ["Ga", "1b", 0, 0, 0.5], ["Ga", "1c", 0.5, 0.5, 0]]}}, "notes_on_the_results": {"notes": ["DFT often gives a metal weak moments that the real one lacks, so this one's may not be real."]}, "run_times": {"relaxation_and_ground_state": ["The learned potential PET-MAD, first guess at the structure, which DFT may not use (8 atoms): 18 s on 4 vCPUs (AMD EPYC).", "r²SCAN single point, 12 runs: from 6 s (8 atoms, 392 k-points, light settings) to 40 s (16 atoms, 196 k-points, spin-polarised, light settings) on 4 vCPUs, summing to 3.4 min.", "r²SCAN single point, 4 runs (16 atoms, 200 k-points, spin-polarised, light settings): 25 to 64 s each on 16 vCPUs, summing to 2.5 min.", "r²SCAN relaxation, 2 runs (8 atoms, 6 steps): 8 s (768 k-points) and 11 s (360 k-points, spin-polarised) on 16 vCPUs (AMD EPYC).", "r²SCAN single point with band energies (8 atoms, 768 k-points, bands at 186 k-points, spin-polarised): 17 s on 16 vCPUs (Intel Xeon).", "Together these used 65 vCPU-minutes."]}}